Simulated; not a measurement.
{"formula": "ZrRh3Si2", "space_group": "C2/m", "property": "relaxed structure and formation energy", "method": {"name": "r²SCAN", "program": "dft", "known_error": "On alloys and other crystals with few anions or none in our tests, it missed measured formation enthalpies by 0.05 eV per atom and volumes by 1.5% on average. Its competing phases and elements may have used any of our builds. Put on one zero, their energies agreed within 0.13 meV per atom in nine of ten, but about one magnetic run in fifty ended in another state."}, "notes": ["A learned potential took the relaxation's first steps, and DFT finished it. No distortion of lower symmetry was looked for, except any that an order of spins or orbitals brings, so the crystal may be unstable against one.", "The hull is built from a list of measured and predicted phases of these elements, in the same method. Most of those were relaxed by a learned potential and then loosely by DFT, which in a few left the potential's cell as it was.", "In our tests the cohesive energies of 22 transition metals missed by 0.4 eV per atom on average, and a compound carries its elements' errors in proportion.", "The states at the Fermi level are averaged over about 0.1 eV.", "A label such as Zr1 counts that element's sites, in the structure's order.", "The formation energy is relative to ω-Zr (lower in r²SCAN than its usual form), fcc Rh and diamond Si.", "Our list of phases has no other structure of this formula, so none was compared."], "values": {"formation_energy_eV_per_atom": -0.972, "energy_above_hull_meV_per_atom": 54, "cohesive_energy_eV_per_atom": 6.2, "band_gap_eV": 0.0, "states_at_fermi_level_per_eV_per_atom": 0.48, "unenhanced_sommerfeld_coefficient_mJ_per_K2_per_mol_of_atoms": 1.14, "density_g_per_cm3": 8.37, "volume_Å3_per_atom": 15.08, "magnetic_order": "none", "dimensions_of_bonding": 3, "is_polar": false, "nearest_neighbours_Å": {"Rh–Si": 2.28, "Zr–Rh": 2.88, "Zr–Si": 2.91}, "neighbours": {"Zr1": "6 Rh (4 at 2.88 and 2 at 2.96 Å) and 6 Si (2 at 2.92 and 4 at 3.07 Å)", "Zr2": "6 Si (2 at 2.91, 2 at 2.96 and 2 at 3.07 Å) and 10 Rh at 2.98 to 3.35 Å", "Rh1": "4 Si (2 at 2.35 and 2 at 2.53 Å), 4 Rh at 2.73 Å and 4 Zr at 3.18 Å", "Rh2 and Rh3": "4 Si at 2.28 to 2.51 Å, 5 Rh at 2.70 to 2.80 Å and 3 Zr at 2.96 to 3.35 Å", "Rh4": "4 Si (1 at 2.28, 1 at 2.36 and 2 at 2.47 Å), 3 Rh (1 at 2.71 and 2 at 2.86 Å) and 2 Zr at 3.16 Å", "Rh5": "4 Si (1 at 2.35, 2 at 2.47 and 1 at 2.57 Å), 5 Rh (1 at 2.71, 2 at 2.79 and 2 at 2.80 Å) and 3 Zr (2 at 2.88 and 1 at 3.35 Å)", "Si1": "6 Rh (1 at 2.36, 1 at 2.39 and 4 at 2.47 Å) and 3 Zr (1 at 2.92 and 2 at 3.07 Å)", "Si2": "7 Rh at 2.28 to 2.51 Å and 2 Zr at 2.91 Å", "Si3": "5 Rh at 2.28 to 2.57 Å, 1 Si at 2.93 Å and 4 Zr (2 at 2.96 and 2 at 3.07 Å)"}, "shortest_distances_of_other_pairs_Å": {"Zr–Zr": 3.84}, "lowest_mixture_of_other_formulas": [{"formula": "ZrRh6Si4", "space_group": "P-6m2", "share_of_atoms": 0.524, "formation_energy_eV_per_atom": -0.972, "structure_is_from": "Alexandria"}, {"formula": "Zr3Rh7Si4", "space_group": "C2/m", "share_of_atoms": 0.333, "formation_energy_eV_per_atom": -1.056, "structure_is_from": "Alexandria"}, {"formula": "ZrRhSi", "space_group": "Pnma", "share_of_atoms": 0.143, "formation_energy_eV_per_atom": -1.159, "structure_is_by_analogy": true}], "energy_above_that_mixture_meV_per_atom": 54}, "structure": {"cell": {"a": 15.642, "b": 3.843, "c": 9.537, "beta": 108.75}, "sites": [["Zr", "2a", 0, 0, 0], ["Zr", "4i", 0.1571, 0, 0.6867], ["Rh", "2d", 0, 0.5, 0.5], ["Rh", "4i", 0.0382, 0, 0.3249], ["Rh", "4i", 0.2192, 0, 0.3896], ["Rh", "4i", 0.3213, 0, 0.0413], ["Rh", "4i", 0.383, 0, 0.8064], ["Si", "4i", 0.1963, 0, 0.1292], ["Si", "4i", 0.363, 0, 0.5514], ["Si", "4i", 0.4588, 0, 0.2208]], "relaxed_in": "r²SCAN", "before_relaxation": {"source": "a calculated one from the Alexandria database", "space_group": "C2/m", "cell": {"a": 15.761, "b": 3.864, "c": 9.607, "beta": 108.61}, "sites": [["Zr", "2a", 0, 0, 0], ["Zr", "4i", 0.1578, 0, 0.6873], ["Rh", "2d", 0, 0.5, 0.5], ["Rh", "4i", 0.0377, 0, 0.3241], ["Rh", "4i", 0.219, 0, 0.3897], ["Rh", "4i", 0.3212, 0, 0.0416], ["Rh", "4i", 0.3829, 0, 0.8064], ["Si", "4i", 0.1958, 0, 0.129], ["Si", "4i", 0.3629, 0, 0.5508], ["Si", "4i", 0.4581, 0, 0.2202]]}}, "notes_on_the_results": {"notes": ["No lower state came from starting with parallel or opposed spins."]}, "run_times": {"relaxation_and_ground_state": ["The learned potential PET-MAD, first guess at the structure, which DFT may not use (18 atoms): 9 s on 4 vCPUs (AMD EPYC).", "r²SCAN single point (18 atoms, 36 k-points, spin-polarised): 29 s on 4 vCPUs (Intel Xeon).", "r²SCAN single point, 11 runs (18 atoms): from 8 s (120 k-points, light settings) to 34 s (392 k-points) on 16 vCPUs, summing to 3.0 min.", "r²SCAN relaxation (18 atoms, 144 k-points, 6 steps): 13 s on 16 vCPUs (AMD EPYC).", "r²SCAN single point with band energies (18 atoms, 180 k-points, bands at 268 k-points): 61 s on 16 vCPUs (Intel Xeon).", "Together these used 69 vCPU-minutes."]}}